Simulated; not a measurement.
{"formula": "Ho2Te4O11", "space_group": "C2/c", "property": "electric field gradients and quadrupole couplings", "method": {"name": "r²SCAN", "program": "our DFT code", "known_error": "In our tests on 74 crystals, 83 quadrupole couplings of various elements lay typically 10% from the measured ones, and within 25% four times in five, though small ones can be far off."}, "notes": ["The gradients are for atoms at rest. Vzz is the tensor's principal value of largest size. A coupling is the size of eQVzz/h, for the isotope's tabulated quadrupole moment Q (Stone, IAEA, INDC(NDS)-0833, 2021). A site's number counts its element's sites in the structure's order.", "Spin–orbit coupling is left out, which can move the gradients at and beside Te. In our tests it moved some heavy elements' by next to nothing, and Bi's in Bi₂Se₃ by over half.", "Any hyperfine field from the 4f moments of Ho is left out.", "The remaining notes are on the crystal's structure and ground state.", "Ho is calculated as trivalent, with its 4f electrons held in the core, so their moment and levels are left out. Its PAW file is pslibrary's, regenerated with an added f projector that was set by agreement with VASP.", "The gap in r²SCAN is usually too narrow, but the 4f levels that are left out, above all Pr's and Tb's, can really lie inside a wide gap, and make the real one narrower still.", "The ground state's values with spin–orbit coupling are our DFT code's without it, plus the changes that VASP finds in r²SCAN, since our DFT code can't add it with our PAW files that hold 4f electrons in the core."], "caution": "Some of these results are doubtful; see the notes after them.", "structure": {"cell": {"a": 12.348, "b": 5.107, "c": 16.091, "beta": 105.7}, "sites": [["Ho", "8f", 0.1185, 0.2485, 0.0363], ["Te", "8f", 0.1213, 0.2202, 0.698], ["Te", "8f", 0.1285, 0.219, 0.3747], ["O", "4e", 0, 0.6513, 0.25], ["O", "8f", 0.0236, 0.0806, 0.5949], ["O", "8f", 0.0702, 0.3914, 0.4557], ["O", "8f", 0.1467, 0.4433, 0.1664], ["O", "8f", 0.208, 0.0461, 0.947], ["O", "8f", 0.2464, 0.0629, 0.6257]], "relaxed_in": "r²SCAN", "starting_structure": "a measured one from the Crystallography Open Database"}, "values": {"sites": {"Ho": {"Vzz_1e21_V_per_m2": null}, "Te1": {"Vzz_1e21_V_per_m2": -50.2, "asymmetry": 0.45}, "Te2": {"Vzz_1e21_V_per_m2": -47.1, "asymmetry": 0.17}, "O1": {"Vzz_1e21_V_per_m2": 10.8, "asymmetry": 0.3, "Vzz_axis": "at 19° to its shortest bond (to Te)", "isotope": "17O", "quadrupole_coupling_size_MHz": 6.68, "highest_NQR_line_MHz": 1.97}, "O2": {"Vzz_1e21_V_per_m2": 10.9, "asymmetry": 0.11, "Vzz_axis": "towards a neighbouring Te", "isotope": "17O", "quadrupole_coupling_size_MHz": 6.74, "highest_NQR_line_MHz": 2.02}, "O3": {"Vzz_1e21_V_per_m2": 12.0, "asymmetry": 0.19, "Vzz_axis": "towards a neighbouring Te", "isotope": "17O", "quadrupole_coupling_size_MHz": 7.4, "highest_NQR_line_MHz": 2.21}, "O4": {"Vzz_1e21_V_per_m2": 12.1, "asymmetry": 0.12, "Vzz_axis": "towards a neighbouring Te", "isotope": "17O", "quadrupole_coupling_size_MHz": 7.46, "highest_NQR_line_MHz": 2.23}, "O5": {"Vzz_1e21_V_per_m2": 11.3, "asymmetry": 0.22, "Vzz_axis": "towards a neighbouring Te", "isotope": "17O", "quadrupole_coupling_size_MHz": 6.97, "highest_NQR_line_MHz": 2.07}, "O6": {"Vzz_1e21_V_per_m2": 10.1, "asymmetry": 0.66, "Vzz_axis": "towards a neighbouring Te", "isotope": "17O", "quadrupole_coupling_size_MHz": 6.27, "highest_NQR_line_MHz": 1.76}}}, "ground_state": {"method": "r²SCAN", "program": "our DFT code", "energy_above_hull_meV_per_atom": 0, "magnetic_order_without_4f_moments": "none"}, "notes_on_the_results": {"notes": ["In 10²¹ V/m², Vzz comes out as +8.06 (asymmetry 0.86) at Ho. That isn't given as a value, since the 4f electrons are frozen as a round shell, which leaves out their own gradient.", "By Löwdin's projections, O3's p orbital along the axis of Vzz holds 1.46 electrons, and the two across it 1.78 each on average; O4's p orbital along the axis of Vzz holds 1.46 electrons, and the two across it 1.79 each on average; O5's p orbital along the axis of Vzz holds 1.47 electrons, and the two across it 1.78 each on average. These counts move charge from anions to cations, so they compare only between sites with like neighbours, and to about 0.03 electron. In our tests such counts followed large changes of a gradient, but not always those of about 10%.", "Where the asymmetry is near 1, Vzz's sign and axis say little."]}, "run_times": {"this_property": ["Our DFT code, r²SCAN single point with electric field gradients (34 atoms, 108 k-points): 25 s on 16 vCPUs (AMD EPYC).", "Our DFT code, r²SCAN single point (34 atoms, 108 k-points): 36 s on 16 vCPUs (AMD EPYC).", "Together these used 16 vCPU-minutes."]}}